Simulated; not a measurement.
{"material": "amorphous Mo₆₂B₃₈", "nominal_atomic_percent": {"B": 38.0, "Mo": 62.0}, "how_its_cells_were_made": "The learned potential PET-MAD-S 1.6 cooled 6 melts of about 100 atoms (starting temperature 3500 to 3900 K) at 95 to 110 K/ps, with its pressure corrected to DFT's, to 45% of their starting temperature, and then to 300 K in a few ps. VASP, in r²SCAN at one k-point, without spin, then relaxed each glass's atoms and volume at 0 K. So fast a quench leaves more disorder than a real glass has, and the composition may really crystallise or unmix.", "cells": 6, "density": {"method": "The volume that VASP's r²SCAN gave after the learned potential's quench.", "known_error": "Against 31 measured amorphous metals it was 3% high on average, and its root-mean-square error in a change was 9%.", "g_per_cm3": 8.67}, "resistivity": {"method": "Calculated by the Kubo–Greenwood formula, in r²SCAN without spin, by our plane-wave PAW DFT code, at 500 eV on a shifted 3×3×3 mesh. The formula's delta function is broadened to a half-width of 0.1 eV at 1/e of its height. The cells' conductivities are averaged over the axes and then over the cells. The structure is VASP's relaxed one, with no thermal motion, so the temperature enters only by the Fermi function. Spin–orbit coupling, localisation beyond the cell, and a real sample's impurities, voids and surfaces are left out.", "known_error": "It narrowly missed our bar on 93 measured amorphous metals with under 40% of Mn, Fe and Co. It was about 10% low on average, and the root-mean-square error of the logarithm was 26% (32% among films), against 53% for one constant. By a split made afterwards, the 71 that are based on transition metals give 21% against 28%, with 83% of clearly different pairs in the right order, where our bar is 85%. All ten that measure over 300 µΩ cm came out at 0.4 to 0.7 of that. Only one of the 93 held nitrogen, and none was a boride or phosphide of an early transition metal.", "numerical_tests": "In tests on other cells, a 4×4×4 mesh moved seven resistivities by −2 to +7%. In PBEsol, 200 atoms moved three glasses' by about 1%, and raised a better conductor's by 19%. Our own sum on VASP's matrix elements agreed within 3% in three cells, in r²SCAN and PBEsol.", "cautions": ["Some of these results are doubtful; see the notes after them."], "at_300_k_microohm_cm": 150.0, "its_standard_error_over_the_cells": 3.0, "by_cell_microohm_cm": {"1": 148.0, "2": 157.0, "3": 150.0, "4": 155.0, "5": 154.0, "6": 140.0}, "at_other_broadenings_microohm_cm": {"0.05 eV": 160.0, "0.2 eV": 143.0, "0.4 eV": 135.0}, "notes_on_the_results": {"cautions": ["In cells 1, 2, 3 and 5, the program found no broadening at which the conductivity is level at 300 K.", "Among the checked alloys that were calculated at 100 to 200 µΩ cm, one constant did as well as this method (22%), so a small difference from another such alloy may not be real."]}}, "thermal_conductivity": {"method": "The electrons' part is from the same Kubo–Greenwood sums, in r²SCAN without spin, by our plane-wave PAW DFT code. The vibrations' part is by the harmonic theory of Allen and Feldman, in r²SCAN without spin, by our plane-wave PAW DFT code. That relaxed the atoms of cells 1 and 2 again, and found the force constants by perturbation theory, at 500 eV and Γ with the levels smeared by 0.2 eV. They were interpolated to 4×4×4 wavevectors, and the theory's delta function was given a standard deviation of 0.77 meV. The structure is frozen at every temperature. Anharmonicity and the long free paths of sound waves are left out.", "known_error": "It failed our check on 17 totals from laboratories, with a root-mean-square error of the logarithm of 44%, against 42% for a guess from one resistivity for all. Without one paper's three Fe–Sn films, whose values are indirect, those are 27 and 39%. By a split made afterwards, the seven non-magnetic ones, all bulk glasses of Zr or Pd, give 9 and 15%, but are too few to judge by. The electrons' part has the resistivity's error. In five non-magnetic glasses the vibrations' part was 0.4 to 0.8 of what the measured total leaves after the Wiedemann–Franz law. Only room temperature was compared.", "total_at_300_k_w_per_m_k": 5.62, "electrons_part_at_300_k_w_per_m_k": 4.94, "their_lorenz_number_v2_per_k2": 2.47e-08, "vibrations_part_at_300_k_w_per_m_k": 0.68, "total_by_temperature_w_per_m_k": {"100 K": 2.12, "150 K": 3.04, "200 K": 3.91, "250 K": 4.77, "300 K": 5.62, "400 K": 7.36, "500 K": 9.13, "600 K": 10.9}}, "thermopower": {"method": "The same Kubo–Greenwood sums, in r²SCAN without spin, by our plane-wave PAW DFT code.", "known_error": "It isn't converged in the mesh or the broadening, and halving or doubling that flipped its sign in about a third of 270 alloys. In three papers' nine glasses, eight of them based on Ca or Ga, its sign was right, and its root-mean-square error was 4 µV/K, against 6 for guessing zero. It didn't follow their changes with composition.", "at_300_k_microvolt_per_k": -0.6, "its_standard_error_over_the_cells": 0.7, "at_other_broadenings_microvolt_per_k": {"0.05 eV": -2.7, "0.2 eV": -1.0}}, "density_of_states": {"method": "Our sums over the same levels, in r²SCAN without spin, by our plane-wave PAW DFT code, each broadened by exp(−x²/s²) with s = 0.15 eV, and counting both spins.", "known_error": "It wasn't checked against measurements. A measured Sommerfeld coefficient is larger than the bare one, by the electrons' coupling to vibrations and spins.", "at_the_fermi_level_per_ev_and_atom": 0.49, "bare_sommerfeld_coefficient_mj_per_k2_and_mole_of_atoms": 1.2, "by_depth_below_the_fermi_level_per_ev_and_atom": {"0.5 eV": 0.53, "1 eV": 0.58, "1.5 eV": 0.66, "2 eV": 0.75, "2.5 eV": 0.8, "3 eV": 0.84, "3.5 eV": 0.85, "4 eV": 0.81, "4.5 eV": 0.7, "5 eV": 0.55, "5.5 eV": 0.44, "6 eV": 0.34, "6.5 eV": 0.14, "7 eV": 0.16, "7.5 eV": 0.18, "8 eV": 0.14}}, "thermodynamics": {"method": "Our harmonic sums over the modes of cells 1 and 2, in r²SCAN without spin, by our plane-wave PAW DFT code, at constant volume and with no part for electrons or spins.", "known_error": "They weren't checked against measurements. They leave out anharmonicity, expansion, the glass transition and the configurational entropy.", "heat_capacity_j_per_g_k": {"100 K": 0.152, "150 K": 0.217, "200 K": 0.262, "250 K": 0.293, "300 K": 0.315, "400 K": 0.343, "500 K": 0.359, "600 K": 0.368}, "vibrational_entropy_at_300_k_j_per_k_and_mole_of_atoms": 22.4, "zero_point_energy_mev_per_atom": 59.0}, "run_times": ["r²SCAN ground state and Kubo–Greenwood sums in our DFT code, 6 runs (100 atoms): 120 to 140 s each on 16 vCPUs (AMD EPYC).", "r²SCAN relaxation, perturbation theory and Allen–Feldman sums in our DFT code, 2 runs (100 atoms): 471 to 501 s each on 16 vCPUs (AMD EPYC)."]}